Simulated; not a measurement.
{"series": "Ions by the loss of CNMe from M(CNMe), in the gas", "what_changes": "the central atom, M", "about": "These values are gathered from the members' own records, and the series may have further members that aren't given here. A pair of members is compared in the methods that have both. The methods disagree on it if two put it in opposite orders, each by more than any stated margin, and it's otherwise too close to tell if one is within that margin. Signs are counted likewise. A percentage is null where the mean size is within the margin. Agreement between methods doesn't show that they're right.", "quantities": [{"quantity": "the threshold at 0 K of dissociative attachment, with the electron on what is lost, in eV", "methods_and_checks": ["A threshold is the least energy that an electron has to bring for the parts at rest, with no barrier or resonance calculated, and a negative one means that the step gives out energy. Single points in PySCF, in a triple-zeta basis with diffuse functions (quadruple zeta for CCSD(T)), on ωB97X-D3(BJ) structures, with a shared spin–orbit shift and, unless the value is vertical, zero-point energy. A member may never have been made. Each ion has the lowest form that any start reached. Other isomers weren't searched for, and may lie lower. Thresholds of attachment aren't checked against measurements."], "members": [{"member": "e⁻ + Mo(CNMe) → Mo + CNMe⁻ (as loosely held pieces)", "note": "CNMe⁻ has 1 stretched or broken N–C bond (3.40 Å). Without the long bond, its pieces are CN (Hirshfeld charge -0.92) and CH3 (Hirshfeld charge -0.08). So this value isn't comparable with an intact ion's. The septet of Mo(CNMe) lies too close to its quintet to be sure of its spin. In the reference determinant of B2GP-PLYP-D3(BJ), Mo(CNMe) is a mixture of spins (⟨S²⟩ is 6.52, against 6.00 for a pure quintet), which makes B2GP-PLYP-D3(BJ) less sure.", "ωB97M-V": 0.71, "PBE0-D3(BJ)": 1.11, "r²SCAN-D4": 0.99, "B2GP-PLYP-D3(BJ)": 0.8, "CCSD(T)": 0.76}, {"member": "e⁻ + Ru(CNMe) → Ru + CNMe⁻ (as loosely held pieces)", "note": "CNMe⁻ has 1 stretched or broken N–C bond (3.40 Å). Without the long bond, its pieces are CN (Hirshfeld charge -0.92) and CH3 (Hirshfeld charge -0.08). So this value isn't comparable with an intact ion's. One determinant may give only part of the spin–orbit lowering of the free Ru, so thresholds that produce it may be too high.", "ωB97M-V": 1.97, "PBE0-D3(BJ)": 2.25, "r²SCAN-D4": 2.28, "B2GP-PLYP-D3(BJ)": 2.17, "CCSD(T)": 1.92}, {"member": "e⁻ + Rh(CNMe) → Rh + CNMe⁻ (as loosely held pieces)", "note": "CNMe⁻ has 1 stretched or broken N–C bond (3.40 Å). Without the long bond, its pieces are CN (Hirshfeld charge -0.92) and CH3 (Hirshfeld charge -0.08). So this value isn't comparable with an intact ion's. The doublet of Rh lies too close to its quartet to be sure of its spin. One determinant may give only part of the spin–orbit lowering of the free Rh, so thresholds that produce it may be too high.", "ωB97M-V": 2.35, "PBE0-D3(BJ)": 2.46, "r²SCAN-D4": 2.43, "B2GP-PLYP-D3(BJ)": 2.49, "CCSD(T)": 2.31}, {"member": "e⁻ + Ir(CNMe) → Ir + CNMe⁻ (as loosely held pieces)", "note": "CNMe⁻ has 1 stretched or broken N–C bond (3.40 Å). Without the long bond, its pieces are CN (Hirshfeld charge -0.92) and CH3 (Hirshfeld charge -0.08). So this value isn't comparable with an intact ion's.", "ωB97M-V": 2.75, "PBE0-D3(BJ)": 3.16, "r²SCAN-D4": 3.2, "B2GP-PLYP-D3(BJ)": 3.14, "CCSD(T)": 2.92}, {"member": "e⁻ + Ni(CNMe) → Ni + CNMe⁻ (as loosely held pieces)", "note": "CNMe⁻ has 1 stretched or broken N–C bond (3.40 Å). Without the long bond, its pieces are CN (Hirshfeld charge -0.92) and CH3 (Hirshfeld charge -0.08). So this value isn't comparable with an intact ion's. ωB97M-V is 0.69 eV from CCSD(T) for this value, so the main value is unsure. CCSD(T) is unsure, since its triples move it by 1.08 eV for this value. Its own record has more doubts.", "ωB97M-V": 1.46, "PBE0-D3(BJ)": 1.64, "r²SCAN-D4": 2.02, "B2GP-PLYP-D3(BJ)": 2.78, "CCSD(T)": 2.16}, {"member": "e⁻ + Cu(CNMe) → Cu + CNMe⁻ (as loosely held pieces)", "note": "CNMe⁻ has 1 stretched or broken N–C bond (3.40 Å). Without the long bond, its pieces are CN (Hirshfeld charge -0.92) and CH3 (Hirshfeld charge -0.08). So this value isn't comparable with an intact ion's.", "ωB97M-V": 0.89, "PBE0-D3(BJ)": 1.07, "r²SCAN-D4": 1.23, "B2GP-PLYP-D3(BJ)": 0.96, "CCSD(T)": 1.0}, {"member": "e⁻ + Ag(CNMe) → Ag + CNMe⁻ (as loosely held pieces)", "note": "CNMe⁻ has 1 stretched or broken N–C bond (3.40 Å). Without the long bond, its pieces are CN (Hirshfeld charge -0.92) and CH3 (Hirshfeld charge -0.08). So this value isn't comparable with an intact ion's.", "ωB97M-V": 0.47, "PBE0-D3(BJ)": 0.63, "r²SCAN-D4": 0.56, "B2GP-PLYP-D3(BJ)": 0.47, "CCSD(T)": 0.45}, {"member": "e⁻ + Au(CNMe) → Au + CNMe⁻ (as loosely held pieces)", "note": "CNMe⁻ has 1 stretched or broken N–C bond (3.40 Å). Without the long bond, its pieces are CN (Hirshfeld charge -0.92) and CH3 (Hirshfeld charge -0.08). So this value isn't comparable with an intact ion's.", "ωB97M-V": 1.08, "PBE0-D3(BJ)": 1.37, "r²SCAN-D4": 1.45, "B2GP-PLYP-D3(BJ)": 1.19, "CCSD(T)": 1.13}], "agreement": {"margin": 0.05, "all methods": {"on_each_member's_sign": {"agree": 8, "disagree": 0}, "on_each_pair's_order": {"agree": 25, "disagree": 2, "too_close_to_tell": 1}}, "PBE0-D3(BJ) against ωB97M-V": {"on_each_member's_sign": {"agree": 8, "disagree": 0}, "on_each_pair's_order": {"agree": 27, "disagree": 0, "too_close_to_tell": 1}, "mean_difference": 0.251, "mean_absolute_difference_as_percent_of_the_mean_size": 17.2, "mean_absolute_difference_in_changes_between_members_as_percent_of_their_mean_size": 13.4}, "r²SCAN-D4 against ωB97M-V": {"on_each_member's_sign": {"agree": 8, "disagree": 0}, "on_each_pair's_order": {"agree": 28, "disagree": 0}, "mean_difference": 0.31, "mean_absolute_difference_as_percent_of_the_mean_size": 21.2, "mean_absolute_difference_in_changes_between_members_as_percent_of_their_mean_size": 19.7}, "B2GP-PLYP-D3(BJ) against ωB97M-V": {"on_each_member's_sign": {"agree": 8, "disagree": 0}, "on_each_pair's_order": {"agree": 26, "disagree": 2}, "mean_difference": 0.29, "mean_absolute_difference_as_percent_of_the_mean_size": 19.9, "mean_absolute_difference_in_changes_between_members_as_percent_of_their_mean_size": 40.3}, "CCSD(T) against ωB97M-V": {"on_each_member's_sign": {"agree": 8, "disagree": 0}, "on_each_pair's_order": {"agree": 27, "disagree": 1}, "mean_difference": 0.121, "mean_absolute_difference_as_percent_of_the_mean_size": 10.2, "mean_absolute_difference_in_changes_between_members_as_percent_of_their_mean_size": 24.1}}}, {"quantity": "the threshold at 0 K of dissociative ionisation, in eV", "methods_and_checks": ["A threshold is the least energy that an electron has to bring for the parts at rest, with no barrier or resonance calculated, and a negative one means that the step gives out energy. Single points in PySCF, in a triple-zeta basis with diffuse functions (quadruple zeta for CCSD(T)), on ωB97X-D3(BJ) structures, with a shared spin–orbit shift and, unless the value is vertical, zero-point energy. A member may never have been made. Each ion has the lowest form that any start reached. Other isomers weren't searched for, and may lie lower. The check that follows covers only the members that are marked as within it. On 16 measured thresholds of dissociative ionisation (of halomethanes, three hydrides and three carbonyls), ωB97M-V is off by a mean of 0.25 eV (2.1%), which passes the limit of 3% that was set beforehand, as do its trends."], "members": [{"member": "e⁻ + Mo(CNMe) → Mo⁺ + CNMe + 2 e⁻", "note": "The septet of Mo(CNMe) lies too close to its quintet to be sure of its spin. In the reference determinant of B2GP-PLYP-D3(BJ), Mo(CNMe) is a mixture of spins (⟨S²⟩ is 6.52, against 6.00 for a pure quintet), which makes B2GP-PLYP-D3(BJ) less sure.", "ωB97M-V": 7.39, "PBE0-D3(BJ)": 7.99, "r²SCAN-D4": 8.37, "B2GP-PLYP-D3(BJ)": 7.6, "CCSD(T)": 7.69}, {"member": "e⁻ + Ru(CNMe) → Ru⁺ + CNMe + 2 e⁻", "note": "ωB97M-V is 0.36 eV from CCSD(T) for this value, so the main value is unsure. CCSD(T) is unsure, since its triples move it by 0.64 eV for this value. Its own record has more doubts.", "ωB97M-V": 8.62, "PBE0-D3(BJ)": 9.25, "r²SCAN-D4": 9.7, "B2GP-PLYP-D3(BJ)": 9.15, "CCSD(T)": 8.98}, {"member": "e⁻ + Rh(CNMe) → Rh⁺ + CNMe + 2 e⁻", "note": "ωB97M-V is 0.36 eV from CCSD(T) for this value, so the main value is unsure. CCSD(T) is unsure, since its triples move it by 0.64 eV for this value. Its own record has more doubts.", "ωB97M-V": 9.22, "PBE0-D3(BJ)": 9.67, "r²SCAN-D4": 10.04, "B2GP-PLYP-D3(BJ)": 9.71, "CCSD(T)": 9.58}, {"member": "e⁻ + Ir(CNMe) → Ir⁺ + CNMe + 2 e⁻", "note": "The methods disagree on the spin of Ir⁺: the triplet is lower in ωB97M-V, by up to 0.13 eV. The relaxed Ir⁺ is taken as the quintet in every method. CCSD(T) is unsure, since its triples move it by 0.66 eV for this value.", "ωB97M-V": 11.38, "PBE0-D3(BJ)": 11.7, "r²SCAN-D4": 11.95, "B2GP-PLYP-D3(BJ)": 11.78, "CCSD(T)": 11.43}, {"member": "e⁻ + Ni(CNMe) → Ni⁺ + CNMe + 2 e⁻", "note": "ωB97M-V is 0.85 eV from CCSD(T) for this value, so the main value is unsure. CCSD(T) is unsure, since its triples move it by 1.30 eV for this value.", "ωB97M-V": 8.73, "PBE0-D3(BJ)": 9.15, "r²SCAN-D4": 10.2, "B2GP-PLYP-D3(BJ)": 10.26, "CCSD(T)": 9.59}, {"member": "e⁻ + Cu(CNMe) → Cu⁺ + CNMe + 2 e⁻", "ωB97M-V": 8.35, "PBE0-D3(BJ)": 8.74, "r²SCAN-D4": 9.41, "B2GP-PLYP-D3(BJ)": 8.61, "CCSD(T)": 8.58}, {"member": "e⁻ + Ag(CNMe) → Ag⁺ + CNMe + 2 e⁻", "ωB97M-V": 7.51, "PBE0-D3(BJ)": 7.95, "r²SCAN-D4": 8.25, "B2GP-PLYP-D3(BJ)": 7.85, "CCSD(T)": 7.85}, {"member": "e⁻ + Au(CNMe) → Au⁺ + CNMe + 2 e⁻", "note": "ωB97M-V is 0.38 eV from CCSD(T) for this value, so the main value is unsure.", "ωB97M-V": 9.75, "PBE0-D3(BJ)": 10.33, "r²SCAN-D4": 10.95, "B2GP-PLYP-D3(BJ)": 10.26, "CCSD(T)": 10.13}], "agreement": {"margin": 0.05, "all methods": {"on_each_member's_sign": {"agree": 8, "disagree": 0}, "on_each_pair's_order": {"agree": 24, "disagree": 3, "too_close_to_tell": 1}}, "PBE0-D3(BJ) against ωB97M-V": {"on_each_member's_sign": {"agree": 8, "disagree": 0}, "on_each_pair's_order": {"agree": 26, "disagree": 1, "too_close_to_tell": 1}, "mean_difference": 0.479, "mean_absolute_difference_as_percent_of_the_mean_size": 5.4, "mean_absolute_difference_in_changes_between_members_as_percent_of_their_mean_size": 8.9}, "r²SCAN-D4 against ωB97M-V": {"on_each_member's_sign": {"agree": 8, "disagree": 0}, "on_each_pair's_order": {"agree": 26, "disagree": 2}, "mean_difference": 0.99, "mean_absolute_difference_as_percent_of_the_mean_size": 11.2, "mean_absolute_difference_in_changes_between_members_as_percent_of_their_mean_size": 22.6}, "B2GP-PLYP-D3(BJ) against ωB97M-V": {"on_each_member's_sign": {"agree": 8, "disagree": 0}, "on_each_pair's_order": {"agree": 26, "disagree": 1, "too_close_to_tell": 1}, "mean_difference": 0.534, "mean_absolute_difference_as_percent_of_the_mean_size": 6.0, "mean_absolute_difference_in_changes_between_members_as_percent_of_their_mean_size": 26.7}, "CCSD(T) against ωB97M-V": {"on_each_member's_sign": {"agree": 8, "disagree": 0}, "on_each_pair's_order": {"agree": 27, "disagree": 0, "too_close_to_tell": 1}, "mean_difference": 0.36, "mean_absolute_difference_as_percent_of_the_mean_size": 4.1, "mean_absolute_difference_in_changes_between_members_as_percent_of_their_mean_size": 15.8}}}, {"quantity": "the threshold at 0 K of dissociative attachment, with the electron on what remains, in eV", "methods_and_checks": ["A threshold is the least energy that an electron has to bring for the parts at rest, with no barrier or resonance calculated, and a negative one means that the step gives out energy. Single points in PySCF, in a triple-zeta basis with diffuse functions (quadruple zeta for CCSD(T)), on ωB97X-D3(BJ) structures, with a shared spin–orbit shift and, unless the value is vertical, zero-point energy. A member may never have been made. Each ion has the lowest form that any start reached. Other isomers weren't searched for, and may lie lower. Thresholds of attachment aren't checked against measurements."], "members": [{"member": "e⁻ + Mo(CNMe) → Mo⁻ + CNMe", "note": "The septet of Mo(CNMe) lies too close to its quintet to be sure of its spin. In the reference determinant of B2GP-PLYP-D3(BJ), Mo(CNMe) is a mixture of spins (⟨S²⟩ is 6.52, against 6.00 for a pure quintet), which makes B2GP-PLYP-D3(BJ) less sure.", "ωB97M-V": -0.14, "PBE0-D3(BJ)": 0.45, "r²SCAN-D4": 0.57, "B2GP-PLYP-D3(BJ)": 0.06, "CCSD(T)": -0.1}, {"member": "e⁻ + Ru(CNMe) → Ru⁻ + CNMe", "note": "One determinant may give only part of the spin–orbit lowering of the free Ru⁻, so thresholds that produce it may be too high.", "ωB97M-V": 0.79, "PBE0-D3(BJ)": 1.16, "r²SCAN-D4": 1.35, "B2GP-PLYP-D3(BJ)": 1.13, "CCSD(T)": 0.74}, {"member": "e⁻ + Rh(CNMe) → Rh⁻ + CNMe", "note": "One determinant may give only part of the spin–orbit lowering of the free Rh⁻, so thresholds that produce it may be too high.", "ωB97M-V": 1.11, "PBE0-D3(BJ)": 1.23, "r²SCAN-D4": 1.32, "B2GP-PLYP-D3(BJ)": 1.34, "CCSD(T)": 1.01}, {"member": "e⁻ + Ir(CNMe) → Ir⁻ + CNMe", "ωB97M-V": 1.12, "PBE0-D3(BJ)": 1.43, "r²SCAN-D4": 1.52, "B2GP-PLYP-D3(BJ)": 1.47, "CCSD(T)": 1.11}, {"member": "e⁻ + Ni(CNMe) → Ni⁻ + CNMe", "note": "ωB97M-V is 0.65 eV from CCSD(T) for this value, so the main value is unsure. CCSD(T) is unsure, since its triples move it by 0.85 eV for this value. Its own record has more doubts.", "ωB97M-V": 0.17, "PBE0-D3(BJ)": 0.32, "r²SCAN-D4": 0.95, "B2GP-PLYP-D3(BJ)": 1.61, "CCSD(T)": 0.82}, {"member": "e⁻ + Cu(CNMe) → Cu⁻ + CNMe", "ωB97M-V": -0.44, "PBE0-D3(BJ)": -0.34, "r²SCAN-D4": -0.11, "B2GP-PLYP-D3(BJ)": -0.28, "CCSD(T)": -0.39}, {"member": "e⁻ + Ag(CNMe) → Ag⁻ + CNMe", "ωB97M-V": -0.84, "PBE0-D3(BJ)": -0.81, "r²SCAN-D4": -0.76, "B2GP-PLYP-D3(BJ)": -0.86, "CCSD(T)": -0.99}, {"member": "e⁻ + Au(CNMe) → Au⁻ + CNMe", "ωB97M-V": -1.03, "PBE0-D3(BJ)": -1.0, "r²SCAN-D4": -0.91, "B2GP-PLYP-D3(BJ)": -1.12, "CCSD(T)": -1.31}], "agreement": {"margin": 0.05, "all methods": {"on_each_member's_sign": {"agree": 7, "disagree": 1}, "on_each_pair's_order": {"agree": 22, "disagree": 4, "too_close_to_tell": 2}}, "PBE0-D3(BJ) against ωB97M-V": {"on_each_member's_sign": {"agree": 7, "disagree": 1}, "on_each_pair's_order": {"agree": 26, "disagree": 1, "too_close_to_tell": 1}, "mean_difference": 0.212, "mean_absolute_difference_as_percent_of_the_mean_size": 30.1, "mean_absolute_difference_in_changes_between_members_as_percent_of_their_mean_size": 21.8}, "r²SCAN-D4 against ωB97M-V": {"on_each_member's_sign": {"agree": 7, "disagree": 1}, "on_each_pair's_order": {"agree": 26, "disagree": 0, "too_close_to_tell": 2}, "mean_difference": 0.399, "mean_absolute_difference_as_percent_of_the_mean_size": 56.6, "mean_absolute_difference_in_changes_between_members_as_percent_of_their_mean_size": 31.1}, "B2GP-PLYP-D3(BJ) against ωB97M-V": {"on_each_member's_sign": {"agree": 7, "disagree": 1}, "on_each_pair's_order": {"agree": 24, "disagree": 3, "too_close_to_tell": 1}, "mean_difference": 0.326, "mean_absolute_difference_as_percent_of_the_mean_size": 50.2, "mean_absolute_difference_in_changes_between_members_as_percent_of_their_mean_size": 45.6}, "CCSD(T) against ωB97M-V": {"on_each_member's_sign": {"agree": 8, "disagree": 0}, "on_each_pair's_order": {"agree": 26, "disagree": 1, "too_close_to_tell": 1}, "mean_difference": 0.0187, "mean_absolute_difference_as_percent_of_the_mean_size": 23.6, "mean_absolute_difference_in_changes_between_members_as_percent_of_their_mean_size": 27.7}}}]}